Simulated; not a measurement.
{"material": "amorphous Zr₆₃Al₂₂Cu₁₅", "family": "amorphous metals", "design": {"base": "Zr", "second": "Cu", "second_percent": 15, "third": "Al", "third_percent": 22, "fourth": null, "fourth_percent": 0}, "nominal_atomic_percent": {"Al": 22.0, "Cu": 15.0, "Zr": 63.0}, "method": "One cell of this glass, which learned potentials quenched from the melt and DFT then relaxed. One cell's values scatter about the glass's. So fast a quench leaves more disorder than a real glass has, and the composition may really crystallise or unmix. VASP then calculated the cells in r²SCAN at one k-point, without spin. A cell counts as relaxed if no force is over 0.15 eV/Å. For the moduli, our DFT code relaxed the atoms of this cell further, to a tolerance of 0.01 eV/Å, in r²SCAN at one k-point, at VASP's volume and with spin treated as in VASP. No atom moved by more than 0.04 Å. Our DFT code then relaxed the atoms again under each of six strains, at ±1%. A cell gives no moduli if an atom then moves by over 0.15 Å. One k-point is coarse for a metal, so a finer mesh could move the moduli either way. The moduli are Voigt's averages, an upper bound. Neighbours are counted within the mean of their solid-angle shells, and their means are over the atoms. The mean bond length averages each kind of bond's median. The formation energy is from the elements' crystals and molecules, whose runs had their own cutoff and k-meshes, with no correction.", "check_against_measurements": {"summary": "Against measurements on amorphous metals, this method's mean error, and its root-mean-square error in a change, were: density 3% high and 9% (31 cases); Young's modulus 9% low and 17% (58 cases, and 2 with no value). Over amorphous materials of all sorts, they were 1% high and 2% for 50 bond lengths, and 1% high and 13% for 53 coordination numbers. No formation energy or thermal conductivity was compared. Magnetisations were compared almost only for alloys rich in Fe, Co and Ni. The spins start parallel, so a dilute alloy can keep a moment here and really be no ferromagnet, as Co₄₅Y₅₅ did, with 0.12 T. Moduli for which DFT relaxed the atoms under strain, as here, weren't compared with measurements. In those that were, a learned potential proposed how the atoms shift, which relaxes them less fully, and so gives stiffer values. So this record's method is probably further below measured moduli, on average, than that comparison shows.", "properties": {"density": {"bar": "missed, with an error in a change of 9%, against a bar of 5.5% and 80% for predicting no change", "least_change_taken_as_resolved": "10%"}, "Young's modulus": {"bar": "unchecked", "least_change_taken_as_resolved": "22%"}}}, "atoms_in_the_cell": {"Al": 23, "Cu": 15, "Zr": 64}, "density_g_per_cm3": 6.059, "youngs_modulus_gpa": 74.846, "mean_coordination": 12.078, "mean_bond_length_angstrom": 3.045, "formation_energy_ev_per_atom": -0.16, "bulk_modulus_gpa": 100.521, "shear_modulus_gpa": 27.199, "failures": [], "structure_from_the_learned_potential": {"cubic_cell_side_angstrom": 12.658, "positions_angstrom": {"Al": [[8.444, 8.66, 1.299], [5.132, 12.136, 10.067], [9.69, 10.913, 10.283], [0.362, 10.343, 4.988], [5.081, 4.741, 11.658], [2.613, 10.598, 6.531], [12.073, 4.927, 3.541], [4.586, 1.376, 1.957], [2.67, 0.493, 11.294], [10.177, 2.222, 5.924], [6.75, 2.571, 2.989], [6.483, 10.428, 2.16], [8.49, 7.582, 5.922], [11.802, 7.137, 1.499], [10.13, 2.505, 1.011], [7.441, 2.558, 5.514], [12.474, 6.678, 8.253], [4.887, 7.04, 3.112], [12.444, 7.404, 4.148], [0.04, 3.349, 5.581], [3.675, 8.699, 11.375], [7.328, 5.567, 7.349], [0.562, 3.794, 10.743]], "Cu": [[12.38, 1.366, 6.97], [1.684, 5.153, 8.804], [5.564, 7.16, 10.867], [7.144, 8.099, 3.44], [1.611, 7.676, 9.628], [4.181, 6.775, 0.485], [7.414, 11.065, 9.238], [1.09, 8.751, 7.354], [5.464, 9.738, 10.25], [8.946, 11.094, 1.758], [5.877, 8.809, 0.128], [5.63, 3.966, 6.707], [6.15, 3.388, 9.664], [12.032, 11.669, 10.625], [3.967, 12.519, 5.786]], "Zr": [[5.205, 1.809, 11.773], [5.512, 10.896, 7.429], [2.54, 3.082, 6.99], [1.049, 8.17, 12.334], [2.533, 8.274, 4.724], [7.345, 10.83, 11.994], [3.708, 8.387, 8.23], [1.949, 6.264, 2.347], [11.212, 8.417, 6.366], [6.112, 12.619, 4.185], [0.662, 9.41, 2.333], [4.934, 9.85, 4.532], [2.569, 3.081, 0.099], [9.305, 10.001, 7.658], [11.859, 9.083, 9.713], [7.533, 3.427, 0.236], [6.91, 5.259, 4.303], [10.367, 9.596, 3.558], [0.615, 1.176, 9.46], [5.554, 7.443, 6.032], [7.842, 0.99, 10.356], [4.425, 2.226, 4.74], [11.71, 6.293, 11.019], [6.849, 8.156, 8.608], [1.875, 0.71, 1.832], [11.792, 3.878, 8.222], [10.325, 5.251, 5.86], [9.567, 5.718, 0.295], [1.928, 3.382, 3.379], [9.311, 3.848, 3.255], [8.589, 8.233, 11.038], [12.575, 1.395, 12.524], [12.397, 4.393, 0.785], [7.721, 5.365, 10.469], [10.801, 12.002, 5.554], [4.559, 5.558, 8.615], [2.958, 11.391, 3.474], [2.492, 5.862, 11.339], [11.751, 11.927, 2.43], [11.786, 1.991, 3.258], [9.585, 6.795, 3.293], [5.638, 1.486, 7.785], [10.331, 3.256, 10.917], [7.781, 10.273, 4.993], [9.716, 6.534, 8.607], [8.595, 3.178, 8.212], [9.006, 0.614, 3.534], [1.265, 0.558, 5.074], [1.133, 11.078, 12.584], [10.03, 0.062, 12.334], [3.537, 9.024, 1.645], [10.46, 0.795, 8.905], [3.039, 0.305, 8.192], [4.659, 4.346, 1.969], [6.831, 6.343, 0.894], [12.518, 11.238, 7.746], [3.293, 3.049, 9.804], [10.905, 9.612, 0.144], [8.138, 0.1, 6.929], [1.267, 5.863, 6.053], [3.858, 5.136, 4.96], [7.248, 0.568, 0.989], [4.444, 11.593, 0.345], [2.276, 10.622, 9.738]]}}, "structure_relaxed_by_dft": {"cubic_cell_side_angstrom": 12.664, "positions_angstrom": {"Al": [[8.394, 8.659, 1.33], [5.202, 12.232, 10.039], [9.607, 10.982, 10.331], [0.358, 10.437, 4.931], [5.099, 4.664, 11.686], [2.633, 10.619, 6.56], [11.984, 4.959, 3.507], [4.486, 1.304, 2.123], [2.653, 0.541, 11.276], [10.186, 2.121, 5.849], [6.647, 2.582, 3.0], [6.328, 10.354, 2.188], [8.681, 7.602, 6.092], [11.739, 7.141, 1.592], [10.2, 2.581, 0.927], [7.552, 2.574, 5.457], [0.301, 6.709, 8.802], [4.701, 6.892, 3.318], [12.383, 7.475, 4.079], [12.588, 3.282, 5.5], [3.618, 8.786, 11.445], [7.554, 5.576, 7.332], [0.566, 3.963, 10.664]], "Cu": [[12.321, 1.324, 6.925], [2.268, 5.321, 8.249], [5.499, 7.117, 10.896], [6.862, 8.052, 3.306], [1.497, 8.466, 10.049], [3.956, 6.573, 0.412], [7.394, 10.989, 9.251], [1.122, 8.836, 7.542], [5.384, 9.771, 10.203], [8.886, 11.083, 1.888], [5.856, 8.807, 0.03], [5.762, 4.053, 6.517], [6.369, 3.233, 9.958], [11.972, 11.697, 10.602], [4.006, 12.485, 5.75]], "Zr": [[5.196, 1.733, 11.947], [5.55, 10.824, 7.412], [2.358, 2.994, 6.936], [1.107, 7.808, 12.516], [2.362, 8.251, 4.888], [7.278, 10.89, 12.034], [3.606, 8.107, 8.157], [1.904, 6.275, 2.51], [11.406, 8.4, 6.435], [6.256, 12.575, 4.281], [0.84, 9.411, 2.283], [4.872, 9.74, 4.614], [2.558, 3.234, 12.579], [9.348, 10.014, 7.67], [11.591, 9.082, 9.712], [7.536, 3.362, 0.31], [6.83, 5.244, 4.291], [10.472, 9.542, 3.52], [0.657, 1.248, 9.372], [5.794, 7.468, 6.101], [7.918, 0.927, 10.275], [4.449, 2.296, 4.835], [11.351, 6.401, 11.211], [6.903, 8.104, 8.707], [1.842, 0.769, 1.586], [11.861, 3.966, 8.147], [10.119, 5.069, 5.787], [9.486, 5.683, 0.471], [1.945, 3.362, 3.484], [9.202, 3.908, 3.1], [8.609, 8.262, 11.069], [12.554, 1.405, 12.344], [12.532, 4.396, 0.784], [7.855, 5.394, 10.537], [10.692, 11.966, 5.413], [4.958, 5.452, 8.612], [3.07, 11.453, 3.367], [2.656, 5.982, 10.821], [11.863, 11.876, 2.318], [11.853, 1.98, 3.101], [9.445, 6.867, 3.411], [5.745, 1.568, 7.713], [10.314, 3.272, 10.856], [7.808, 10.142, 4.939], [9.958, 6.591, 8.547], [8.623, 3.13, 8.168], [9.083, 0.813, 3.291], [1.288, 0.556, 5.064], [1.145, 10.964, 12.387], [9.92, 0.081, 12.438], [3.665, 8.893, 1.678], [10.513, 0.78, 8.918], [3.128, 0.383, 8.168], [4.535, 4.275, 2.015], [6.674, 6.366, 0.958], [12.565, 11.26, 7.752], [3.363, 3.038, 9.777], [10.907, 9.606, 0.212], [8.183, 0.107, 6.954], [0.755, 5.871, 6.078], [3.578, 5.318, 5.353], [7.112, 0.437, 1.172], [4.359, 11.56, 0.287], [2.55, 10.777, 9.601]]}}, "run_times": ["tight r²SCAN relaxation in our DFT code, 6 runs (98 to 102 atoms): 38 to 90 s each on 16 vCPUs (AMD EPYC).", "r²SCAN relaxations in our DFT code at a strain of each sign, 23 runs (98 to 102 atoms): 67 to 320 s each on 16 vCPUs (AMD EPYC, Intel Xeon)."]}